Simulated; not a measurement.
{"property": "hyperfine couplings of a paramagnetic defect, as ESR and ENDOR would see them", "host": "polar orthorhombic HfO₂", "formula": "HfO2", "defect": "Si on a site of Hf next to Si on a site of Hf", "symbol": "Si_Hf–Si_Hf", "charge": -1, "spin_S": "1/2", "method": "Every coupling is calculated by DFT, and not measured, in the plane-wave PAW program VASP 6.6.1 (a patched build), with the tensors as in Szász, Hornos, Marsman and Gali (Phys. Rev. B 88, 075202). Each is under its method's name: the screened hybrid HSE06; DD-PBE0, an unscreened hybrid with a share of 1/ε∞ = 0.212 of exact exchange (with ε∞ from r²SCAN in our DFT code); the meta-GGA r²SCAN; or the GGA PBEsol. With less exact exchange a trapped carrier tends to spread further. The cell has 144 sites, on r²SCAN's lattice from our DFT code, with the Γ point alone, a cutoff of 400 eV and the PAW files Hf_sv, O and Si_GW. The starting structure and the spin came from an earlier search over sites, shapes and spins, in r²SCAN and HSE06 in our DFT code. HSE06 relaxed it at that spin, aiming at forces under 0.05 eV/Å. Each method was then made self-consistent at that one structure and spin, from HSE06's orbitals. The contact term includes VASP's perturbative term for the core's polarisation at O, which VASP finds with a GGA's potential in every method. It leaves out the frozen core's polarisation at Hf and Si. No quadrupole coupling is given for Hf, as the field gradient there depends too much on the PAW file or on spin–orbit coupling. The calculation is scalar-relativistic, with no spin–orbit coupling, and so has no g shift and no orbital term. It has no vibrations either. Nuclear spins, moments and abundances are from EasySpin's table, after Stone (IAEA INDC(NDS)-0658 and 0650).", "lab_check": "For nuclei other than transition-metal guests' own, the method passed its check against 73 measured couplings of 45 centres: HSE06's median error in a coupling's size was 7%, with 65 within 30%. DD-PBE0's was 7%, r²SCAN's 10% and PBEsol's 19%. HSE06's median error in 16 measured quadrupole couplings' sizes was 8%, and 58 of 71 centres had the point group of their source's model. Signs weren't checked, and many of the measured values were read from abstracts or from others' tables. Another 8 measured centres have no finished calculation.", "known_error": "In tests in HSE06 on a few centres, the largest coupling of the atom with the most spin changed by up to 7% in a cell twice as large (5 centres, in SiC, AlN, Si₃N₄ and HfO₂), by up to 3% with a higher cutoff and finer grids (9 centres), and by under 1% when relaxed further (10). In the first two of those tests, weaker couplings changed by up to 11% and 6%. All of those were at the Γ point. For five more centres in smaller cells of InGaZnO₄, In₂O₃ and ZnO, three of them at a mean-value point, the higher cutoff and finer grids changed none by over 4%. In narrower gaps the spin reaches further, and the errors are larger: for Se⁺ in Si, in PBEsol, 512 sites on a mesh changed the nearest Si's coupling by about 20%, and a weaker one by over a factor of two. Each PAW file was tested on a few small radicals or free ions, against all-electron X2C in PySCF in the same functional, with the coupling's operator by our own code. Each isotope below has VASP's error in a for the worst test with s-like spin, and for the worst with pure p or d spin, whose a comes from polarisation alone, where there was such a test. Those errors are percentages of the all-electron HSE06 value, and a positive one lies on the side away from zero. With p or d spin, much of r²SCAN's and PBEsol's difference from HSE06 in a is this error in the core's treatment, so b and the atoms' spins compare the functionals more fairly. The field gradients weren't tested in that way. Quadrupole couplings of B, Zn, Ga, Ge and In may be somewhat off. Searching 61 defects again, with three times the random moves, found a lower state at 7 of their 183 stable charges (4%).", "definitions": "Couplings are for H = S·A·I, with the state's whole spin S, and include the sign of the isotope's magnetic moment. The isotropic part a is the contact term. The axial part b is half of the dipolar principal value of largest size, so an axial tensor has a + 2b along its axis and a − b across it. At g = 2, 28.0 MHz splits a line by 1 mT. Vzz is the electric field gradient's principal value of largest size, and η is |Vxx − Vyy|/|Vzz|. In the methods other than HSE06, b and Vzz are from the principal values whose axes lie nearest to HSE06's. An atom's spin is the net spin, in electrons, of all the space that is nearer to it than to any other atom, so a vacancy's is shared among its neighbours. The parts by angular momentum are those within its PAW sphere, which misses much of a diffuse orbital and can take in some of a neighbour's. Places are in Å from the defect's middle. They and the axes are in the Cartesian frame of the primitive cell below. A small v is a vacancy.", "notes": ["In the search this charge was never the lowest, at any Fermi level in the gap, so it would be seen only out of equilibrium, as after light or irradiation.", "In the search for starts this host's cell held electrons even around isovalent Zr, so a weakly held electron may be partly the host's own."], "structure_in_HSE06": {"in_words": "One Si lies 0.39 Å from a 7-fold site of Hf, with 6 O at 1.79 to 1.87 Å. One Si lies 0.94 Å from a 7-fold site of Hf, with 3 O at 1.65 to 1.69 Å. Those two atoms are 3.13 Å apart.", "atoms_as_element_x_y_z_spin": ["Si 1.26 0.92 0.09 0.01", "Si -1.26 -0.92 -0.09 0.61", "O -2.43 0.04 -0.75 0.07", "O -1.12 -0.67 1.56 0.05", "O 0.19 -0.30 -0.71 0.05", "O 1.47 -0.05 1.59 0.00", "O 2.67 0.01 -0.66 0.00", "O 1.70 2.05 -1.29 0.00", "O 2.26 2.16 1.06 0.00", "O -0.15 1.89 0.85 0.00", "O -0.35 -3.15 1.21 0.03", "O -0.42 -3.24 -1.51 0.07", "O -3.18 -2.77 1.17 0.02"]}, "spin_on_all_atoms_by_element": {"HSE06": {"Hf": 0.03, "O": 0.35, "Si": 0.62}, "DD-PBE0": {"Hf": 0.03, "O": 0.35, "Si": 0.62}, "r²SCAN": {"Hf": 0.03, "O": 0.34, "Si": 0.62}, "PBEsol": {"Hf": 0.05, "O": 0.37, "Si": 0.58}}, "isotopes": {"²⁹Si": {"I": "1/2", "γ/2π_MHz/T": -8.465, "natural_abundance_percent": 4.6832, "tests_on_radicals": {"with s-like spin": {"all_electron_a_in_HSE06_MHz": -416, "VASP's_error_percent": {"HSE06": 1, "r²SCAN": -5, "PBEsol": 2}}, "with pure p spin": {"all_electron_a_in_HSE06_MHz": -145, "VASP's_error_percent": {"HSE06": 3, "r²SCAN": -15, "PBEsol": 8}}, "VASP's_error_in_b_in_HSE06_percent": -1}}, "¹⁷O": {"I": "5/2", "γ/2π_MHz/T": -5.774, "Q_barn": -0.0256, "natural_abundance_percent": 0.038, "tests_on_radicals": {"with s-like spin": {"all_electron_a_in_HSE06_MHz": -275, "VASP's_error_percent": {"HSE06": 3, "r²SCAN": 15, "PBEsol": 6}}, "with pure p spin": {"all_electron_a_in_HSE06_MHz": -58.8, "VASP's_error_percent": {"HSE06": 5, "r²SCAN": 69, "PBEsol": 19}}, "VASP's_error_in_b_in_HSE06_percent": 2}}, "¹⁷⁷Hf": {"I": "7/2", "γ/2π_MHz/T": 1.728, "Q_barn": 3.37, "natural_abundance_percent": 18.6, "tests_on_radicals": {"with pure d spin": "none", "with s-like spin": {"all_electron_a_in_HSE06_MHz": 511, "VASP's_error_percent": {"HSE06": 10, "r²SCAN": 10, "PBEsol": 12}}, "VASP's_error_in_b_in_HSE06_percent": -7}}}, "about_the_shells": "No symmetry was imposed on the runs. The approximate point group has those of the crystal's operations that keep the nearby atoms within 0.07 Å (0.2 Å in a flexible network, if its bonds match), and the main spins and their couplings within 15%, in HSE06 or on a mesh if one was run. Spins and tensors are averaged over it, since the supercell and its k-point often have less symmetry than the defect. Where they split like nuclei by more than that, the group found is too low. A shell is the nuclei of one element that lie about as far from the defect's middle and whose principal values match within about 5% of the largest, by symmetry or by chance. Its values are their mean, and its place, neighbours and axis are those of one of them. Only the defect's own atoms, those with the most spin and the most strongly coupled are given, and none that lies nearly as close to the defect's image in the next cell. The values are for one frozen structure, whose spin can be gathered on fewer atoms than ESR finds. A real centre that hops or tunnels between like distortions shows their average, and one on another of the host's sites may differ.", "approximate_point_group": "C1", "shells": [{"nucleus": "²⁹Si", "count": 1, "role": "the defect's own and the one with the most spin in HSE06", "place_Å": "-1.26 -0.92 -0.09", "neighbours": "3 O at 1.65 to 1.69 Å", "spin_on_each_atom": {"HSE06": 0.614, "DD-PBE0": 0.61, "r²SCAN": 0.614, "PBEsol": 0.572}, "spin_in_its_sphere_in_HSE06": {"s": 0.162, "p": 0.173, "d": 0.011}, "isotropic_a_MHz": {"HSE06": -1513, "DD-PBE0": -1504, "r²SCAN": -1513, "PBEsol": -1415}, "axial_b_MHz": {"HSE06": -60.3, "DD-PBE0": -59.8, "r²SCAN": -59.8, "PBEsol": -54.2}, "principal_values_in_HSE06_MHz": [-1634, -1453, -1452], "axis_of_b_in_HSE06": "0.11 0.96 0.25"}, {"nucleus": "²⁹Si", "count": 1, "role": "the defect's own", "place_Å": "1.26 0.92 0.09", "from_the_nearest_atom_with_the_most_spin_Å": 3.12, "neighbours": "6 O at 1.79 to 1.87 Å", "spin_on_each_atom": {"HSE06": 0.011, "DD-PBE0": 0.011, "r²SCAN": 0.011, "PBEsol": 0.012}, "spin_in_its_sphere_in_HSE06": {"s": 0.004, "p": 0.004, "d": 0.002}, "isotropic_a_MHz": {"HSE06": -37.8, "DD-PBE0": -39.0, "r²SCAN": -41.0, "PBEsol": -49.1}, "axial_b_MHz": {"HSE06": -1.9, "DD-PBE0": -1.91, "r²SCAN": -1.92, "PBEsol": -1.93}, "principal_values_in_HSE06_MHz": [-41.6, -36.0, -35.8], "axis_of_b_in_HSE06": "0.62 0.53 0.58"}, {"nucleus": "¹⁷O", "count": 1, "place_Å": "0.19 -0.30 -0.71", "from_the_nearest_atom_with_the_most_spin_Å": 1.69, "neighbours": "2 Si at 1.69 to 1.81 Å and 1 Hf at 2.53 Å", "spin_on_each_atom": {"HSE06": 0.054, "DD-PBE0": 0.054, "r²SCAN": 0.052, "PBEsol": 0.054}, "spin_in_its_sphere_in_HSE06": {"s": 0.009, "p": 0.034}, "isotropic_a_MHz": {"HSE06": -82.7, "DD-PBE0": -82.7, "r²SCAN": -84.5, "PBEsol": -83.4}, "core's_part_of_a_in_HSE06_MHz": 4.6, "axial_b_MHz": {"HSE06": -7.98, "DD-PBE0": -7.97, "r²SCAN": -7.81, "PBEsol": -7.49}, "principal_values_in_HSE06_MHz": [-98.6, -75.4, -74.0], "axis_of_b_in_HSE06": "0.60 0.78 -0.16", "quadrupole_coupling_eQVzz/h_MHz": {"HSE06": -5.06, "DD-PBE0": -5.03, "r²SCAN": -4.95, "PBEsol": -4.78}, "η_in_HSE06": 0.9}, {"nucleus": "¹⁷O", "count": 1, "place_Å": "-2.43 0.04 -0.75", "from_the_nearest_atom_with_the_most_spin_Å": 1.65, "neighbours": "1 Si at 1.65 Å and 2 Hf at 2.19 to 2.21 Å", "spin_on_each_atom": {"HSE06": 0.072, "DD-PBE0": 0.073, "r²SCAN": 0.071, "PBEsol": 0.073}, "spin_in_its_sphere_in_HSE06": {"s": 0.008, "p": 0.053}, "isotropic_a_MHz": {"HSE06": -71.3, "DD-PBE0": -70.9, "r²SCAN": -73.5, "PBEsol": -69.3}, "core's_part_of_a_in_HSE06_MHz": 8.5, "axial_b_MHz": {"HSE06": -12.0, "DD-PBE0": -12.0, "r²SCAN": -12.0, "PBEsol": -11.5}, "principal_values_in_HSE06_MHz": [-95.3, -59.9, -58.7], "axis_of_b_in_HSE06": "-0.30 0.95 -0.05", "quadrupole_coupling_eQVzz/h_MHz": {"HSE06": 3.31, "DD-PBE0": 3.27, "r²SCAN": 3.12, "PBEsol": 3.03}, "η_in_HSE06": 0.83}, {"nucleus": "¹⁷O", "count": 1, "place_Å": "-0.42 -3.24 -1.51", "from_the_nearest_atom_with_the_most_spin_Å": 2.85, "neighbours": "3 Hf at 2.07 to 2.12 Å", "spin_on_each_atom": {"HSE06": 0.07, "DD-PBE0": 0.07, "r²SCAN": 0.068, "PBEsol": 0.071}, "spin_in_its_sphere_in_HSE06": {"s": 0.005, "p": 0.032}, "isotropic_a_MHz": {"HSE06": -46.4, "DD-PBE0": -46.0, "r²SCAN": -50.2, "PBEsol": -43.5}, "core's_part_of_a_in_HSE06_MHz": 4.93, "axial_b_MHz": {"HSE06": -6.97, "DD-PBE0": -6.99, "r²SCAN": -7.02, "PBEsol": -6.7}, "principal_values_in_HSE06_MHz": [-60.3, -39.5, -39.4], "axis_of_b_in_HSE06": "-0.40 0.80 0.45", "quadrupole_coupling_eQVzz/h_MHz": {"HSE06": 1.73, "DD-PBE0": 1.7, "r²SCAN": 1.64, "PBEsol": 1.5}, "η_in_HSE06": 0.46}, {"nucleus": "¹⁷O", "count": 1, "place_Å": "-1.12 -0.67 1.56", "from_the_nearest_atom_with_the_most_spin_Å": 1.67, "neighbours": "1 Si at 1.67 Å and 2 Hf at 2.05 to 2.24 Å", "spin_on_each_atom": {"HSE06": 0.045, "DD-PBE0": 0.045, "r²SCAN": 0.043, "PBEsol": 0.046}, "spin_in_its_sphere_in_HSE06": {"s": 0.005, "p": 0.031}, "isotropic_a_MHz": {"HSE06": -45.0, "DD-PBE0": -44.8, "r²SCAN": -46.0, "PBEsol": -42.9}, "core's_part_of_a_in_HSE06_MHz": 4.9, "axial_b_MHz": {"HSE06": -7.39, "DD-PBE0": -7.4, "r²SCAN": -7.25, "PBEsol": -7.03}, "principal_values_in_HSE06_MHz": [-59.8, -38.0, -37.3], "axis_of_b_in_HSE06": "0.19 0.59 0.79", "quadrupole_coupling_eQVzz/h_MHz": {"HSE06": 3.61, "DD-PBE0": 3.56, "r²SCAN": 3.42, "PBEsol": 3.26}, "η_in_HSE06": 0.94}, {"nucleus": "¹⁷O", "count": 1, "place_Å": "-0.35 -3.15 1.21", "from_the_nearest_atom_with_the_most_spin_Å": 2.74, "neighbours": "3 Hf at 2.05 to 2.19 Å", "spin_on_each_atom": {"HSE06": 0.033, "DD-PBE0": 0.033, "r²SCAN": 0.031, "PBEsol": 0.033}, "spin_in_its_sphere_in_HSE06": {"s": 0.002, "p": 0.013}, "isotropic_a_MHz": {"HSE06": -19.6, "DD-PBE0": -19.5, "r²SCAN": -21.6, "PBEsol": -18.0}, "core's_part_of_a_in_HSE06_MHz": 2.08, "axial_b_MHz": {"HSE06": -3.25, "DD-PBE0": -3.25, "r²SCAN": -3.25, "PBEsol": -2.99}, "principal_values_in_HSE06_MHz": [-26.1, -16.4, -16.3], "axis_of_b_in_HSE06": "0.31 -0.65 0.70", "quadrupole_coupling_eQVzz/h_MHz": {"HSE06": 1.9, "DD-PBE0": 1.86, "r²SCAN": 1.78, "PBEsol": 1.57}, "η_in_HSE06": 0.78}, {"nucleus": "¹⁷⁷Hf", "count": 1, "place_Å": "-2.08 0.92 2.44", "from_the_nearest_atom_with_the_most_spin_Å": 3.24, "neighbours": "7 O at 2.05 to 2.68 Å", "spin_on_each_atom": {"HSE06": 0.005, "DD-PBE0": 0.006, "r²SCAN": 0.006, "PBEsol": 0.007}, "spin_in_its_sphere_in_HSE06": {"d": 0.005}, "isotropic_a_MHz": {"HSE06": 12.3, "DD-PBE0": 12.6, "r²SCAN": 12.5, "PBEsol": 15.4}, "axial_b_MHz": {"HSE06": 0.81, "DD-PBE0": 0.82, "r²SCAN": 0.78, "PBEsol": 0.94}, "principal_values_in_HSE06_MHz": [13.9, 11.6, 11.4], "axis_of_b_in_HSE06": "0.72 -0.69 -0.02"}], "agreement_between_methods": {"about": "Each is against HSE06. The overlap is 1 − Σ|s − s′|/Σ(|s| + |s′|) over all atoms, and is 1 where their spins are the same. The counts and the mean are over the shells above that have a principal value of 5 MHz or more in HSE06, and the mean is of the changes' sizes, in the principal value whose axis lies nearest to that of HSE06's largest. DD-PBE0 has nearly HSE06's share of exact exchange in this host, so their agreement is little test.", "DD-PBE0": {"overlap_of_the_atoms'_spins": 1.0, "shells_with_the_same_sign_of_a": "8 of 8", "same_strongest_shell": true, "mean_change_in_the_largest_principal_value_percent": 1}, "r²SCAN": {"overlap_of_the_atoms'_spins": 0.99, "shells_with_the_same_sign_of_a": "8 of 8", "same_strongest_shell": true, "mean_change_in_the_largest_principal_value_percent": 3}, "PBEsol": {"overlap_of_the_atoms'_spins": 0.96, "shells_with_the_same_sign_of_a": "8 of 8", "same_strongest_shell": true, "mean_change_in_the_largest_principal_value_percent": 10}}, "host_crystal": {"space_group": "Pca2_1", "primitive_cell_Å": ["0.0000 5.0301 0.0000", "0.0000 0.0000 5.0588", "5.2461 0.0000 0.0000"], "supercell_matrix": [[-2, 1, -1], [1, -2, -1], [-1, -2, 1]], "nearest_image_Å": 12.4}, "run_times": ["a rough start in PBEsol or PBEsol+U, an HSE06 relaxation, and the couplings in HSE06 and then in the three other methods, in VASP (144 atoms): 4,514 s on 16 vCPUs (Intel Xeon)."]}